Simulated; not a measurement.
{"formula": "SrMg2Ga2", "space_group": "I4/mmm", "property": "electric field gradients and quadrupole couplings", "method": {"name": "r²SCAN", "program": "dft", "known_error": "In our tests on 74 crystals, 83 quadrupole couplings of various elements lay typically 10% from the measured ones, and within 25% four times in five, though small ones can be far off."}, "notes": ["The gradients are for atoms at rest. Vzz is the tensor's principal value of largest size. A coupling is the size of eQVzz/h, for the isotope's tabulated quadrupole moment Q (Stone, IAEA, INDC(NDS)-0833, 2021)."], "caution": "Some of these results are doubtful; see the notes after them.", "structure": {"cell": {"a": 4.543, "c": 11.651}, "sites": [["Sr", "2a", 0, 0, 0], ["Mg", "4d", 0, 0.5, 0.25], ["Ga", "4e", 0, 0, 0.393]], "relaxed_in": "r²SCAN", "starting_structure": "a calculated one from the Open Quantum Materials Database"}, "values": {"sites": {"Sr": {"Vzz_1e21_V_per_m2": 3.48, "asymmetry": 0.0, "isotope": "87Sr", "quadrupole_coupling_size_MHz": 25.7, "highest_NQR_line_MHz": 4.28}, "Mg": {"Vzz_1e21_V_per_m2": -0.34, "asymmetry": 0.0, "isotope": "25Mg", "quadrupole_coupling_size_MHz": 1.65, "highest_NQR_line_MHz": 0.495}, "Ga": {"Vzz_1e21_V_per_m2": -0.98, "asymmetry": 0.0, "Vzz_axis": "along c (towards a neighbouring Ga)", "isotope": "69Ga", "quadrupole_coupling_size_MHz": 4.07, "highest_NQR_line_MHz": 2.04}}}, "ground_state": {"method": "r²SCAN", "program": "dft", "energy_above_hull_meV_per_atom": 0, "magnetic_order": "none"}, "notes_on_the_results": {"notes": ["By Löwdin's projections, Ga's p orbital along the axis of Vzz holds 0.96 electrons, and the two across it 1.02 each on average. These counts move charge from anions to cations, so they compare only between sites with like neighbours, and to about 0.03 electron. In our tests an imbalance of under 0.2 electron followed the gradient poorly.", "At Sr and Mg, a coarser mesh of k-points may change the gradient by up to a quarter, or by 0.04 × 10²¹ V/m² where it is small."]}, "run_times": {"this_property": ["r²SCAN single point with electric field gradients (5 atoms, 3,888 k-points): 9 s on 16 vCPUs (AMD EPYC).", "r²SCAN single point with electric field gradients (5 atoms, 1,600 k-points): 13 s on 4 vCPUs (AMD EPYC).", "r²SCAN single point (5 atoms, 864 k-points): 12 s on 4 vCPUs (AMD EPYC).", "Together these used 4.1 vCPU-minutes."]}}